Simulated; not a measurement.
{"formula": "Ba2Cu2NpSe5", "space_group": "C2/m", "property": "magnetic ground state among collinear orders", "method": {"name": "r²SCAN+rVV10", "program": "dft", "known_error": "On compounds of Ce, Yb and the actinides in our tests, it told rightly whether a magnet has a net moment or is an antiferromagnet in 29 of 41, and gave moments to 30 of 43 that have no magnetic order."}, "notes": ["The moments are spins alone, and a site's is that within a sphere whose radius is about 0.4 of its atom's shortest bond.", "A label such as Se2 counts that element's sites, in the structure's order.", "The values with spin–orbit coupling rest on a further run, with no atom moved and the spins started along c. All the others leave it out. A small change in an actinide's spin doesn't show that the coupling matters little.", "A partly filled 5f shell has several states in r²SCAN, and a calculation can end in one that is up to 0.1 eV per atom above the lowest, with another gap and another ranking of the magnetic orders.", "The moments on neptunium are the spins alone, without the orbital moment, which opposes the spin and is usually as large or larger. The real moments on neptunium, and their order, may be quite different, or they may vanish.", "r²SCAN puts the filled 5f levels of neptunium too high and the empty ones too low, so the real gap may be much wider than r²SCAN's."], "caution": "Some of these results are doubtful; see the notes after them.", "structure": {"cell": {"a": 14.038, "b": 4.219, "c": 9.661, "beta": 115.96}, "sites": [["Ba", "4i", 0.1755, 0, 0.6999], ["Cu", "4i", 0.4475, 0, 0.7082], ["Np", "2a", 0, 0, 0], ["Se", "2d", 0, 0.5, 0.5], ["Se", "4i", 0.1473, 0, 0.311], ["Se", "4i", 0.3839, 0, 0.0621]], "relaxed_in": "r²SCAN+rVV10", "starting_structure": "a calculated one, made by putting other elements into a structure from the Materials Project or the Crystallography Open Database and relaxing it with the learned potential PET-OMat"}, "values": {"magnetic_order": "antiferromagnetic", "kind_of_order_is_decided_in_this_method": true, "net_moment_μB_per_formula_unit": 0.0, "site_moments_μB": {"Np": [3.14, -3.14], "Se2": [0.05, -0.05]}, "with_spin_orbit": {"sizes_of_spin_moments_μB": {"Np": 2.96}}, "without_it_on_the_same_k_points": {"sizes_of_spin_moments_μB": {"Np": 3.14}}, "list_of_orders": [{"order": "the ground state's order (spins opposed in all of the Np–Np pairs at 4.22 Å, half at 7.33 Å and half at 9.36 Å)", "energy_meV_per_magnetic_atom": -3.0}, {"order": "spins opposed in none of the Np–Np pairs at 4.22 Å, all at 7.33 Å and none at 9.36 Å", "energy_meV_per_magnetic_atom": -2.6}, {"order": "spins opposed in none of the Np–Np pairs at 4.22 Å, none at 7.33 Å and all at 9.36 Å", "energy_meV_per_magnetic_atom": -2.3}, {"order": "spins opposed in none of the Np–Np pairs at 4.22 Å, all at 7.33 Å and all at 9.36 Å", "energy_meV_per_magnetic_atom": -1.1}, {"order": "parallel spins", "energy_meV_per_magnetic_atom": 0}]}, "ground_state": {"method": "r²SCAN+rVV10", "program": "dft", "energy_above_hull_meV_per_atom": 0}, "notes_on_the_results": {"notes": ["By their coarse meshes of k-points, the list's energies can be several meV off.", "Spins are opposed in all of the Np–Np pairs at 4.22 Å. The spins form alternating (1 1 −1) layers, 3.8 Å apart.", "This is the lowest state found from five collinear starts. The list's distances and energies, per Np, are from rougher runs with fewer k-points, on the structure relaxed from parallel spins. With the full k-points, and relaxed only where that promised a gain, this state lies 2.9 meV per Np below parallel spins. Relaxing this order promised next to no gain, so its structure is the one to which the parallel start relaxed.", "The ground state's band edges weren't searched for again with spin–orbit coupling, so its gap with that may be too wide."]}}